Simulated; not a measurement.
{"formula": "Fe14CoSi", "space_group": "Cmmm", "property": "relaxed structure and formation energy", "method": {"name": "r²SCAN", "program": "dft", "known_error": "On magnetic metals in our tests, it missed measured formation enthalpies by 0.08 eV per atom and volumes by 2% on average. Its competing phases and elements may have used one too. Put on one zero, their energies agreed within 0.13 meV per atom in nine of ten, but about one magnetic run in fifty ended in another state."}, "notes": ["A learned potential took the relaxation's first steps, and DFT finished it. No distortion of lower symmetry was looked for, except any that an order of spins or orbitals brings, so the crystal may be unstable against one.", "The hull is built from a list of measured and predicted phases of these elements, in the same method. Most of those were relaxed by a learned potential and then loosely by DFT, which in a few left the potential's cell as it was.", "In our tests the cohesive energies of 22 transition metals missed by 0.4 eV per atom on average, and a compound carries its elements' errors in proportion.", "The states at the Fermi level are averaged over about 0.1 eV.", "A label such as Fe1 counts that element's sites, in the structure's order.", "The formation energy is relative to ferromagnetic bcc Fe, ferromagnetic fcc Co (lower in r²SCAN than its usual form) and diamond Si.", "Our list of phases has no other structure of this formula, so none was compared.", "r²SCAN puts the magnetic metals Cr, Fe and Co too low in energy beside many of their compounds, so one that has been made can seem unstable, most of all where that element is among its competing phases. In our tests, the formation energies of CoSb, Co₂P, Zr₂Co, HfCo₂, FeGe, FeSi and Cr₃Si lay about 0.1 to 0.2 eV per atom above measured ones, but those of Pt's alloys with Cr or Fe (CrPt₃, FePt, FePt₃ and Fe₃Pt) lay about as far below.", "r²SCAN can give a metal moments that are too large, or that the real one lacks, and can choose the wrong order."], "values": {"formation_energy_eV_per_atom": -0.087, "energy_above_hull_meV_per_atom": 14, "cohesive_energy_eV_per_atom": 4.76, "band_gap_eV": 0.0, "states_at_fermi_level_per_eV_per_atom": 0.52, "unenhanced_sommerfeld_coefficient_mJ_per_K2_per_mol_of_atoms": 1.24, "density_g_per_cm3": 7.78, "volume_Å3_per_atom": 11.59, "magnetic_order": "ferromagnetic", "kind_of_order_is_decided_in_this_method": true, "net_moment_μB_per_formula_unit": 38.16, "dimensions_of_bonding": 3, "is_polar": false, "nearest_neighbours_Å": {"Fe–Co": 2.45, "Fe–Fe": 2.45, "Fe–Si": 2.47}, "neighbours": {"Fe1, Fe2 and Fe3": "14 Fe (8 at 2.46 to 2.49 and 6 at 2.83 to 2.88 Å)", "Fe4": "10 Fe (4 at 2.45, 4 at 2.83 and 2 at 2.87 Å), 2 Si at 2.47 Å and 2 Co at 2.47 Å", "Fe5": "12 Fe (8 at 2.45 to 2.49 and 4 at 2.83 to 2.88 Å), 1 Si at 2.80 Å and 1 Co at 2.85 Å", "Fe6": "1 Co at 2.45 Å, 12 Fe (6 at 2.46 to 2.49 and 6 at 2.83 to 2.92 Å) and 1 Si at 2.48 Å", "Co": "12 Fe (4 at 2.45, 4 at 2.47 and 4 at 2.85 Å) and 2 Si at 2.87 Å", "Si": "12 Fe (4 at 2.47, 4 at 2.48 and 4 at 2.80 Å) and 2 Co at 2.87 Å"}, "lowest_mixture_of_other_formulas": [{"formula": "Fe10Si", "space_group": "C2/m", "share_of_atoms": 0.688, "formation_energy_eV_per_atom": -0.097, "structure_is_by_analogy": true}, {"formula": "Fe4Co", "space_group": "I4/mmm", "share_of_atoms": 0.312, "formation_energy_eV_per_atom": -0.109, "structure_is_from": "Alexandria"}], "energy_above_that_mixture_meV_per_atom": 14}, "structure": {"cell": {"a": 5.749, "b": 8.035, "c": 8.026}, "sites": [["Fe", "2a", 0, 0, 0], ["Fe", "2b", 0.5, 0, 0], ["Fe", "4e", 0.25, 0.25, 0], ["Fe", "4f", 0.25, 0.25, 0.5], ["Fe", "8n", 0, 0.246, 0.2527], ["Fe", "8o", 0.2543, 0, 0.2509], ["Co", "2c", 0.5, 0, 0.5], ["Si", "2d", 0, 0, 0.5]], "relaxed_in": "r²SCAN", "before_relaxation": {"source": "a calculated one from the Alexandria database", "space_group": "Cmmm", "cell": {"a": 5.727, "b": 7.995, "c": 7.993}, "sites": [["Fe", "2a", 0, 0, 0], ["Fe", "2b", 0.5, 0, 0], ["Fe", "4e", 0.25, 0.25, 0], ["Fe", "4f", 0.25, 0.25, 0.5], ["Fe", "8n", 0, 0.2477, 0.2518], ["Fe", "8o", 0.2513, 0, 0.2506], ["Co", "2c", 0.5, 0, 0.5], ["Si", "2d", 0, 0, 0.5]]}}, "notes_on_the_results": {"notes": ["The relaxed crystal is itself among the listed phases, one from Alexandria."]}, "run_times": {"relaxation_and_ground_state": ["The learned potential PET-OMat, first guess at the structure, which DFT may not use (16 atoms): 12 s on 4 vCPUs (Intel Xeon).", "r²SCAN single point, 2 runs (16 atoms): 15 s (48 k-points, spin-polarised) and 24 s (256 k-points, light settings) on 4 vCPUs (AMD EPYC).", "r²SCAN single point, 31 runs (spin-polarised): from 13 s (16 atoms, 256 k-points, light settings) to 56 s (16 atoms, 1,152 k-points) on 16 vCPUs (AMD EPYC), summing to 11 min.", "r²SCAN relaxation, 4 runs (16 atoms, spin-polarised): from 28 s (240 k-points, 5 steps) to 68 s (240 k-points, 11 steps) on 16 vCPUs (AMD EPYC), summing to 2.8 min.", "r²SCAN single point, 12 runs (16 atoms, 256 k-points, spin-polarised, light settings): 33 s to 6.7 min each on 16 vCPUs, summing to 54 min.", "r²SCAN single point with band energies (16 atoms, 1,152 k-points, bands at 193 k-points, spin-polarised): 70 s on 16 vCPUs (AMD EPYC).", "Together these used 18 vCPU-hours."]}}